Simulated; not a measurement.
{"formula": "CaZrZn", "space_group": "I4/mmm", "property": "plasma frequency and Fermi velocity", "method": {"name": "r²SCAN", "program": "The DFT code and BoltzTraP2 26.3.1", "known_error": "In our tests on 28 metals, its plasma frequencies missed the measured ones by 13% in the median and were mostly too high, most of all in the magnets Fe and FeSn, at 1.7 and 2.6 times the measured."}, "notes": ["BoltzTraP2 interpolated the bands from 354 irreducible k-points. The sums over the Fermi surface are at 300 K, without spin–orbit coupling. The plasma frequency is Drude's, unscreened. All electrons are taken to have one mean free path λ, which isn't calculated. Correlations that make electrons heavier are left out."], "values": {"plasma_frequency_eV": 3.1, "rms_fermi_velocity_1e5_m_per_s": 3.65, "resistivity_times_mean_free_path_1e-16_ohm_m2": 20.8, "lowest_plasma_frequency_eV": 1.38, "highest_plasma_frequency_eV": 3.67, "resistivity_times_mean_free_path_along_best_axis_1e-16_ohm_m2": 15.0, "resistivity_times_mean_free_path_along_worst_axis_1e-16_ohm_m2": 95.6}, "structure": {"cell": {"a": 3.467, "c": 24.922}, "sites": [["Ca", "4e", 0, 0, 0.0714], ["Zr", "4e", 0, 0, 0.2101], ["Zn", "4e", 0, 0, 0.3489]], "relaxed_in": "r²SCAN", "starting_structure": "a calculated one from the Alexandria database"}, "ground_state": {"method": "r²SCAN", "program": "dft", "energy_above_hull_meV_per_atom": 107, "magnetic_order": "none"}, "notes_on_the_results": {"notes": ["The plasma frequency is 3.67 eV in the ab plane and 1.38 along c, with a root mean square of 3.10. On their own k-mesh, these sums have 0.69 states per eV and atom at the Fermi level.", "The resistivity times λ is 15.0 × 10⁻¹⁶ Ω m² in the ab plane and 95.6 along c, with a harmonic mean of 20.8."]}, "run_times": {"this_property": ["r²SCAN single point with band energies, 2 runs (6 atoms, 288 k-points): 21 s (bands at 63 k-points) and 33 s (bands at 157 k-points) on 4 vCPUs (Intel Xeon).", "r²SCAN single point with band energies, 3 runs (6 atoms, 288 k-points): from 13 s (bands at 320 k-points) to 18 s (bands at 354 k-points) on 16 vCPUs (Intel Xeon), summing to 48 s.", "BoltzTraP2, band interpolation and Boltzmann transport, 3 runs (6 atoms, 4 bands): from 5 s (63 irreducible k-points) to 5 s (354 irreducible k-points) on 4 vCPUs (AMD EPYC), summing to 15 s.", "Together these used 17 vCPU-minutes."]}}